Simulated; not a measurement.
{"formula": "Au4InBi2Sb", "space_group": "I4/mmm", "property": "orbital make-up of the electronic states", "method": {"name": "r²SCAN+rVV10, with Löwdin's projections of the states", "program": "our DFT code", "known_error": "In our tests on 61 crystals, our DFT code and VASP agreed within 0.05 eV on a centre and 1 point on a share nine times in ten, but another choice of orbitals often changes a share by 10 to 60% of itself, and typically moves a centre by 0.1 eV, or by 0.3 for an early metal's d and 0.7 for a metal's p."}, "notes": ["Our DFT code projects the states on free atoms' orbitals, made orthogonal by Löwdin's method, and our own script averages over energy, so counts and shares are approximate.", "A shell's centre is the mean energy of the middle 80% of its filled states, over all its element's atoms, and its marks are the means around their 10% and 90% points. Its count includes its share of the bonds, so a formally empty shell has one too.", "Energies are from the Fermi level, and states are counted down to −12 eV, or −17 for In 5s, In 5p, Bi 6s, Bi 6p, Sb 5s and Sb 5p. A shell may have gaps between its marks, so its centre is a mean and needn't be a level. Weight in a distant band can pull a mark far out, and the centre too.", "Densities of states are of both spins, and are converged to about 5%, except beside narrow peaks and in dips. Those at the Fermi level are averaged over about 0.1 eV, so beside a steep edge they take in its tail.", "The rest of the states lies in shells that aren't named, such as most elements' outer s, or in no orbital, as between the atoms. Most metals' empty p shells aren't projected on, so their neighbours' counts and shares take in part of that weight.", "These states are calculated without spin–orbit coupling, which would split Au 5d, Bi 6p, In 5p and Sb 5p."], "structure": {"cell": {"a": 5.766, "c": 11.496}, "sites": [["Au", "4c", 0, 0.5, 0], ["Au", "4e", 0, 0, 0.2454], ["In", "2a", 0, 0, 0], ["Bi", "4d", 0, 0.5, 0.25], ["Sb", "2b", 0, 0, 0.5]], "relaxed_in": "r²SCAN+rVV10", "starting_structure": "a calculated one from the Alexandria database"}, "values": {"filled_shells": {"Au 5d": {"electrons_per_atom": 9.6, "centre_eV": -4.72, "lower_mark_eV": -5.7, "upper_mark_eV": -3.6}, "In 5s": {"electrons_per_atom": 1.6, "centre_eV": -5.04, "lower_mark_eV": -7.4, "upper_mark_eV": -0.8}, "In 5p": {"electrons_per_atom": 1.9, "centre_eV": -3.64, "lower_mark_eV": null, "upper_mark_eV": -0.5}, "Bi 6s": {"electrons_per_atom": 1.9, "centre_eV": -11.01, "lower_mark_eV": -12.3, "upper_mark_eV": -3.8}, "Bi 6p": {"electrons_per_atom": 3.2, "centre_eV": -3.39, "lower_mark_eV": -6.4, "upper_mark_eV": -0.4}, "Sb 5s": {"electrons_per_atom": 1.9, "centre_eV": -9.19, "lower_mark_eV": -10.4, "upper_mark_eV": -2.7}, "Sb 5p": {"electrons_per_atom": 3.4, "centre_eV": -3.26, "lower_mark_eV": -6.1, "upper_mark_eV": -0.5}}, "states_at_the_fermi_level_per_eV_per_atom": 0.46, "mean_states_per_eV_per_atom_in_ranges_from_the_fermi_level": {"−1.5 to 0 eV": 0.44, "−0.3 to 0 eV": 0.48, "0 to 0.3 eV": 0.41, "0 to 1.5 eV": 0.4}, "shares_at_the_fermi_level_percent": {"Bi 6p": 40, "Sb 5p": 18, "Au 5d": 13, "In 5p": 10, "In 5s": 5, "Sb 5s": 2, "Bi 6s": 2, "the rest": 12}, "states_at_the_fermi_level_per_eV_per_atom_of_its_element": {"Au 5d": 0.12, "In 5s": 0.17, "In 5p": 0.36, "Bi 6s": 0.029, "Bi 6p": 0.74, "Sb 5s": 0.059, "Sb 5p": 0.65}}, "ground_state": {"method": "r²SCAN+rVV10", "program": "our DFT code", "energy_above_hull_meV_per_atom": 63, "magnetic_order": "none"}, "notes_on_the_results": {"notes": ["Part of In 5p lies far down, among the s bands, which pull its lower mark down to −8.1 eV, so that isn't given as a value.", "Within 1.5 eV of the Fermi level the density of states, per eV and atom and averaged over about 0.1 eV, is highest (0.48) at −0.15 eV. Within 1.5 eV of the Fermi level it is lowest (0.32) at the lower end of that range.", "The remaining notes are on the crystal's structure and ground state.", "The crystal's relaxation began in space group Fmmm with 8 atoms in the primitive cell, and ended within 0.03 Å of the higher symmetry of space group I4/mmm."]}, "run_times": {"this_property": ["Our DFT code, r²SCAN+rVV10 single point with density of states (8 atoms, 7×7×7 k-mesh, 13×13×13 k-mesh for the density of states): 31 s on 16 vCPUs (AMD EPYC)."]}}